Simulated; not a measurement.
{"formula": "NH4ReCl6", "space_group": "C2/c", "property": "relaxed structure and formation energy", "method": {"name": "r²SCAN+rVV10", "program": "dft", "known_error": "On molecular and organic crystals with hydrogen in our tests, none with a Hubbard U, it put 14 formation energies 0.1 eV per atom below their measured enthalpies, and made volumes 5% too small, on average. Its competing phases and elements may have used any of our builds. Put on one zero, their energies agreed within 0.13 meV per atom in nine of ten, but about one magnetic run in fifty ended in another state."}, "notes": ["A learned potential took the relaxation's first steps, and DFT finished it. No distortion of lower symmetry was looked for, except any that an order of spins or orbitals brings, so the crystal may be unstable against one.", "The values with spin–orbit coupling rest on a further run, with no atom moved and the spins started along c. All the others leave it out.", "The hull is built from a list of measured and predicted phases of these elements, in the same method. Most of those were relaxed by a learned potential and then loosely by DFT, which in a few left the potential's cell as it was.", "In our tests the cohesive energies of 22 transition metals missed by 0.4 eV per atom on average, and a compound carries its elements' errors in proportion.", "The states at the Fermi level are averaged over about 0.1 eV.", "The formation energy leaves out zero-point energy, which matters with so much hydrogen, and in our tests those of compounds rich in N–H bonds lay 0.06 to 0.19 eV per atom below their measured enthalpies.", "The cohesive energy is relative to free atoms, and not to free molecules.", "A label such as H1 counts that element's sites, in the structure's order.", "Our list of phases has no other structure of this formula, so none was compared.", "Without a U, r²SCAN+rVV10 can turn an insulating oxide or halide with moments into a metal.", "The magnetic orders were compared without spin–orbit coupling, which is strong on Re, and can change which is lowest.", "r²SCAN+rVV10 can give a metal moments that are too large, or that the real one lacks, and can choose the wrong order."], "caution": "Some of these results are doubtful; see the notes after them.", "structure": {"cell": {"a": 11.512, "b": 6.062, "c": 11.769, "beta": 100.63}, "sites": [["N", "4e", 0, 0.1007, 0.25], ["H", "8f", 0.0278, -0.0029, 0.8207], ["H", "8f", 0.0688, 0.1978, 0.2348], ["Re", "4c", 0.25, 0.25, 0], ["Cl", "8f", 0.0775, 0.397, 0.8958], ["Cl", "8f", 0.1475, 0.0635, 0.5348], ["Cl", "8f", 0.21, 0.4134, 0.1677]], "relaxed_in": "r²SCAN+rVV10", "before_relaxation": {"source": "a guess, made by putting other elements into another crystal's structure, and relaxing or resizing it with learned potentials", "space_group": "C2/c", "cell": {"a": 11.728, "b": 6.425, "c": 11.781, "beta": 99.58}, "sites": [["N", "4e", 0, 0.0735, 0.25], ["H", "8f", 0.0213, 0.0184, 0.8214], ["H", "8f", 0.0696, 0.1653, 0.24], ["Re", "4c", 0.25, 0.25, 0], ["Cl", "8f", 0.0804, 0.3891, 0.9018], ["Cl", "8f", 0.1542, 0.0579, 0.5239], ["Cl", "8f", 0.2054, 0.3764, 0.1729]]}}, "values": {"formation_energy_eV_per_atom": -0.81, "energy_above_hull_meV_per_atom": 1, "cohesive_energy_eV_per_atom": 3.31, "band_gap_eV": 0.0, "states_at_fermi_level_per_eV_per_atom": 0.32, "unenhanced_sommerfeld_coefficient_mJ_per_K2_per_mol_of_atoms": 0.75, "density_g_per_cm3": 3.43, "volume_Å3_per_atom": 16.82, "magnetic_order": "ferromagnetic", "kind_of_order_is_decided_in_this_method": false, "net_moment_μB_per_formula_unit": 2.0, "formation_energy_with_spin_orbit_eV_per_atom": -0.808, "band_gap_with_spin_orbit_eV": 0.0, "states_at_fermi_level_with_spin_orbit_per_eV_per_atom": 0.32, "dimensions_of_bonding": 0, "is_polar": false, "nearest_neighbours_Å": {"N–H": 1.02, "Re–Cl": 2.31}, "neighbours": {"N": "4 H (2 at 1.02 and 2 at 1.03 Å)", "H1": "1 N at 1.02 Å, facing 1 Cl at 2.61 Å (N–H···Cl 146°)", "H2": "1 N at 1.03 Å, facing 1 Cl at 2.33 Å (N–H···Cl 170°)", "Re": "6 Cl (4 at 2.31 and 2 at 2.33 Å) [ReCl₆ octahedron]", "Cl1, Cl2 and Cl3": "1 Re at 2.31 to 2.33 Å"}, "lowest_mixture_of_other_formulas": [{"formula": "(NH4)2ReCl6", "space_group": "Fm-3m", "share_of_atoms": 0.708, "formation_energy_eV_per_atom": -0.813, "structure_is_from": "the Materials Project"}, {"formula": "ReCl6", "space_group": "R-3", "share_of_atoms": 0.292, "formation_energy_eV_per_atom": -0.808, "structure_is_from": "the Materials Project"}], "energy_above_that_mixture_meV_per_atom": 1}, "notes_on_the_results": {"notes": ["The strongest bonds, judged by their lengths, form separate ReCl₆ and NH₄ groups, and the shortest contact between those is H–Cl at 2.33 Å. Between atoms other than H it is N–Cl at 3.35 Å.", "The formation energy is relative to N₂ molecules, H₂ molecules, hcp Re and Cl₂ molecules.", "The magnetic order is undecided, since the lowest states are too close to rank with confidence.", "Its Fermi level lies about 0.3 eV below a gap of about 0.7 eV, with 2 holes between them for every 24 atoms."]}, "run_times": {"relaxation_and_ground_state": ["The learned potential PET-MAD, first guess at the structure, which DFT may not use (24 atoms): 17 s on 4 vCPUs (AMD EPYC).", "r²SCAN+rVV10 single point, 15 runs: from 6 s (24 atoms, 50 k-points, light settings) to 62 s (96 atoms, 16 k-points, spin-polarised, light settings) on 16 vCPUs (Intel Xeon), summing to 6.0 min.", "r²SCAN+rVV10 relaxation, 5 runs (spin-polarised): from 63 s (24 atoms, 256 k-points, 2 steps) to 4.0 min (48 atoms, 128 k-points, 5 steps) on 16 vCPUs (Intel Xeon), summing to 11 min.", "r²SCAN+rVV10 single point with band energies, 2 runs (24 atoms, 256 k-points, spin-polarised): 40 s (bands at 61 k-points) and 45 s (bands at 183 k-points) on 16 vCPUs (Intel Xeon).", "r²SCAN+rVV10 single point with density of states (24 atoms, 50 k-points, 400-point k-mesh for the density of states, spin-polarised): 24 s on 16 vCPUs (Intel Xeon).", "r²SCAN+rVV10+SOC single point with density of states (24 atoms, 50 k-points, 400-point k-mesh for the density of states): 2.4 min on 16 vCPUs (Intel Xeon).", "Together these used 5.8 vCPU-hours."]}}